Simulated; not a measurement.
{"formula": "MnIBr4", "space_group": "C2/c", "property": "relaxed structure and formation energy", "method": {"name": "r²SCAN+U+rVV10 (U = 1.7 eV on Mn)", "program": "dft", "known_error": "On oxides and halides with a U in our tests, it missed measured formation enthalpies by 0.03 eV per atom and volumes by 2% on average. Its competing phases and elements may have used any of our builds. Put on one zero, their energies agreed within 0.13 meV per atom in nine of ten, but about one magnetic run in fifty ended in another state."}, "notes": ["The values with spin–orbit coupling rest on a further run, with no atom moved and the spins started along c. All the others leave it out.", "The hull is built from a list of measured and predicted phases of these elements, in the same method. Most of those were relaxed by a learned potential and then loosely by DFT, which in a few left the potential's cell as it was.", "The energies of the metals with a U, and of O₂, F₂ and Cl₂, each have a shift that is fitted to measured formation enthalpies.", "The states at the Fermi level are averaged over about 0.1 eV.", "A label such as Br1 counts that element's sites, in the structure's order.", "The formation energy is relative to Mn's fitted energy, solid I₂ and solid Br₂.", "r²SCAN+U+rVV10 can choose the wrong magnetic order, or give one to a crystal that really has none."], "caution": "Some of these results are doubtful; see the notes after them.", "structure": {"cell": {"a": 8.538, "b": 16.013, "c": 6.732, "beta": 120.87}, "sites": [["Mn", "4e", 0, 0.0488, 0.25], ["I", "4e", 0, 0.6646, 0.25], ["Br", "8f", 0.1829, 0.1842, 0.2299], ["Br", "8f", 0.2103, 0.0535, 0.6929]], "relaxed_in": "r²SCAN+U+rVV10 (U = 1.7 eV on Mn)", "before_relaxation": {"source": "a calculated one from the Alexandria database", "space_group": "C2/c", "cell": {"a": 8.501, "b": 18.53, "c": 6.466, "beta": 105.01}, "sites": [["Mn", "4e", 0, 0.0522, 0.25], ["I", "4e", 0, 0.6464, 0.25], ["Br", "8f", 0.171, 0.1592, 0.1649], ["Br", "8f", 0.1772, 0.0452, 0.6184]]}}, "values": {"formation_energy_eV_per_atom": -0.576, "energy_above_hull_meV_per_atom": 80, "band_gap_eV": 0.0, "states_at_fermi_level_per_eV_per_atom": 0.38, "unenhanced_sommerfeld_coefficient_mJ_per_K2_per_mol_of_atoms": 0.89, "density_g_per_cm3": 4.22, "volume_Å3_per_atom": 32.92, "magnetic_order": "ferromagnetic", "kind_of_order_is_decided_in_this_method": true, "net_moment_μB_per_formula_unit": 4.0, "formation_energy_with_spin_orbit_eV_per_atom": -0.581, "band_gap_with_spin_orbit_eV": 0.0, "states_at_fermi_level_with_spin_orbit_per_eV_per_atom": 0.42, "dimensions_of_bonding": 2, "is_polar": false, "nearest_neighbours_Å": {"Mn–Br": 2.57, "I–Br": 2.66}, "neighbours": {"Mn": "6 Br (2 at 2.57, 2 at 2.60 and 2 at 2.72 Å) [MnBr₆ octahedron, angles 74 to 102°]", "I": "2 Br at 2.66 Å (166° apart)", "Br1": "1 I at 2.66 Å and 1 Mn at 2.72 Å (I–Br–Mn 120°)", "Br2": "2 Mn at 2.57 and 2.60 Å (92° apart)"}, "shortest_distances_of_other_pairs_Å": {"Mn–Mn": 3.71}, "lowest_mixture_of_other_formulas": [{"formula": "MnBr2", "space_group": "P-3m1", "share_of_atoms": 0.5, "formation_energy_eV_per_atom": -1.259, "structure_is_from": "the Materials Project"}, {"formula": "IBr3", "space_group": "P-1", "share_of_atoms": 0.333, "formation_energy_eV_per_atom": -0.043, "structure_is_by_analogy": true}, {"formula": "IBr", "space_group": "Cmcm", "share_of_atoms": 0.167, "formation_energy_eV_per_atom": -0.07, "structure_is_from": "the Materials Project"}], "energy_above_that_mixture_meV_per_atom": 80}, "notes_on_the_results": {"notes": ["DFT reaches this structure both by itself and after a learned potential has taken the relaxation's first steps. No distortion of lower symmetry was looked for, except any that an order of spins or orbitals brings, so the crystal may be unstable against one.", "The crystal's relaxation moved far from the starting structure.", "Through its 6 Br, Mn shares edges with 2 Mn. That count leaves out I.", "The strongest bonds, judged by their lengths, form layers, and the shortest contact between those is I–Br at 3.68 Å.", "Occupations of the d shells' natural orbitals, out of 1 for each spin, with U = 1.7 eV on Mn: Mn, majority 1.00 × 3, 0.97, 0.91 and minority 0.15, 0.12, 0.04, 0.03 × 2.", "The electrons with a U may settle in several states, and this is the lowest that a search found in this cell.", "The crystal comes out as a metal with its U, which suits insulators: a U favours moments, and an order of charges or orbitals that would open a gap can be missed."]}, "run_times": {"relaxation_and_ground_state": ["The learned potential PET-OMat, first guess at the structure, which DFT may not use (12 atoms): 9 s on 4 vCPUs (Intel Xeon).", "r²SCAN+U+rVV10 single point, 7 runs (12 atoms, spin-polarised): from 8 s (16 k-points, light settings) to 50 s (80 k-points, light settings) on 4 vCPUs, summing to 2.8 min.", "r²SCAN+U+rVV10 single point (48 atoms, 20 k-points, spin-polarised, light settings): 29 s on 16 vCPUs (AMD EPYC).", "r²SCAN+U+rVV10 search for the lowest filling of the orbitals, 3 runs (12 atoms, 6 k-points, spin-polarised, light settings): 55 to 61 s each on 4 vCPUs (Intel Xeon), summing to 2.9 min.", "r²SCAN+U+rVV10 relaxation, 2 runs (12 atoms, spin-polarised): 42 s (240 k-points, 2 steps) and 51 s (80 k-points, 16 steps) on 16 vCPUs (AMD EPYC).", "r²SCAN+U+rVV10 relaxation (12 atoms, 105 k-points, spin-polarised, 7 steps): 6 s on one H100 GPU.", "r²SCAN+U+rVV10 relaxation, 2 runs (12 atoms, spin-polarised): 40 s (40 k-points, 2 steps) and 55 s (36 k-points, 8 steps) on 4 vCPUs.", "r²SCAN+U+rVV10 single point, 17 runs (spin-polarised, light settings): from 9 s (12 atoms, 72 k-points) to 29 s (24 atoms, 40 k-points) on 16 vCPUs (AMD EPYC), summing to 4.9 min.", "r²SCAN+U+rVV10 relaxation (24 atoms, 120 k-points, spin-polarised, 6 steps): 96 s on 16 vCPUs (AMD EPYC).", "r²SCAN+U+rVV10 single point with band energies, 3 runs (12 atoms, 240 k-points, spin-polarised): from 19 s (bands at 30 k-points) to 54 s (bands at 180 k-points) on 16 vCPUs (AMD EPYC), summing to 1.7 min.", "r²SCAN+U+rVV10 single point with density of states (12 atoms, 48 k-points, 384-point k-mesh for the density of states, spin-polarised): 20 s on 16 vCPUs (AMD EPYC).", "r²SCAN+U+rVV10+SOC single point with density of states (12 atoms, 48 k-points, 384-point k-mesh for the density of states): 3.3 min on 16 vCPUs (AMD EPYC).", "Together these used 4.2 vCPU-hours and 6 s of an H100."]}}